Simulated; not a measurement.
{"formula": "C38H30Cl2O2P2Ru", "space_group": "P-1", "property": "spin–orbit splittings at the band edges", "method": {"name": "r²SCAN with spin–orbit coupling", "program": "dft", "known_error": "In our tests on 11 semiconductors with no atom heavier than tellurium, r²SCAN's split-off energies were typically 5% under the measured ones (in Carrier and Wei, arXiv:cond-mat/0403409), while its gaps are usually too narrow, and its spin splittings have had only one test against measurement (Sakano et al., arXiv:1205.3005)."}, "notes": ["The bands, and so the gap, were made self-consistent with spin–orbit coupling, with no atom moved.", "The crystal has an inversion, which with time reversal keeps every level twofold, so no band's spins are split.", "Coordinates of k are in the reciprocal axes of the conventional cell.", "The remaining notes are on the crystal's structure and ground state.", "In a crystal of molecules, the gap in r²SCAN+rVV10 was typically 35 to 45% narrower than by G₀W₀ in our tests."], "values": {"r²SCAN_gap_without_the_coupling_eV": 2.81, "r²SCAN_gap_with_the_coupling_eV": 2.81, "valence_top_at": "zone-boundary point k = (−0.5, 0.5, 0.5)", "conduction_bottom_at": "near k = (0.04, 0.58, −0.42)", "valence_spin_splitting_meV": 0, "valence_spin_splitting_coefficient_α_eV_Å": 0, "conduction_spin_splitting_meV": 0, "conduction_spin_splitting_coefficient_α_eV_Å": 0}, "structure": {"cell": {"a": 8.769, "b": 10.354, "c": 10.63, "alpha": 107.51, "beta": 111.6, "gamma": 101.98}, "sites": [["Ru", "1a", 0, 0, 0], ["H", "2i", 0.0044, 0.6328, 0.1581], ["H", "2i", 0.004, 0.3805, 0.4605], ["H", "2i", 0.049, 0.0749, 0.722], ["H", "2i", 0.1221, 0.4635, 0.2479], ["H", "2i", 0.202, 0.1762, 0.6025], ["H", "2i", 0.2574, 0.5347, 0.7066], ["H", "2i", 0.3122, 0.442, 1.0052], ["H", "2i", 0.332, 0.782, 0.7426], ["H", "2i", 0.3383, 0.2031, 0.3121], ["H", "2i", 0.3969, 0.8637, 1.0014], ["H", "2i", 0.4222, 0.0826, 0.5533], ["H", "2i", 0.4096, 0.65, 0.4377], ["H", "2i", 0.4829, 0.8847, 0.6226], ["H", "2i", 0.5131, 0.6936, 0.0872], ["H", "2i", 0.4484, 0.4788, 0.2415], ["C", "2i", 0.0171, 0.5705, 0.8245], ["C", "2i", 0.0835, 0.4752, 0.8752], ["C", "2i", 0.1293, 0.7103, 0.867], ["C", "2i", 0.1445, 0.0326, 0.7013], ["C", "2i", 0.1327, 0.9325, 0.1389], ["C", "2i", 0.1329, 0.3751, 0.4817], ["C", "2i", 0.1545, 0.2796, 0.3698], ["C", "2i", 0.179, 0.9212, 0.7419], ["C", "2i", 0.2304, 0.09, 0.6331], ["C", "2i", 0.262, 0.5184, 0.9684], ["C", "2i", 0.2753, 0.4614, 0.6206], ["C", "2i", 0.3081, 0.7546, 0.9642], ["C", "2i", 0.3019, 0.868, 0.7127], ["C", "2i", 0.32, 0.2717, 0.4003], ["C", "2i", 0.3531, 0.0369, 0.6049], ["C", "2i", 0.3739, 0.6583, 0.0136], ["C", "2i", 0.3876, 0.9261, 0.6444], ["C", "2i", 0.4403, 0.4519, 0.6506], ["C", "2i", 0.4619, 0.3567, 0.5406], ["P", "2i", 0.0392, 0.8374, 0.8087], ["O", "2i", 0.2036, 0.8873, 0.2192], ["Cl", "2i", 0.2594, 0.192, 0.0557]], "relaxed_in": "r²SCAN+rVV10", "starting_structure": "a measured one from the Crystallography Open Database"}, "ground_state": {"method": "r²SCAN+rVV10", "program": "dft", "energy_above_hull_meV_per_atom": 185, "magnetic_order": "none"}, "notes_on_the_results": {"notes": ["Without the coupling, the conduction edge at the zone-boundary point k = (0, 0.5, −0.5) has three levels within 222 meV. With it, the second pair of levels there lies 47 meV higher than the first, and the third 220 meV higher. The closest fit to one threefold level has a split-off energy of under 1 meV. That doesn't count as a value, since unrelated levels can fit so small an energy by chance.", "Without the coupling, the valence edge isn't a threefold level that lies clear of the other bands, so it gets no split-off energy.", "The remaining notes are on the crystal's structure and ground state.", "Its volume ends 5% smaller than in the measured structure from which it began. The calculation leaves out thermal and zero-point expansion."]}, "run_times": {"this_property": ["r²SCAN single point, 2 runs (75 atoms): 22 s (60 k-points) and 31 s (18 k-points) on 16 vCPUs.", "r²SCAN single point with band energies, 2 runs (75 atoms, 18 k-points): 25 s (bands at 37 k-points) and 36 s (bands at 68 k-points) on 16 vCPUs (AMD EPYC).", "r²SCAN+SOC single point with band energies (75 atoms, 18 k-points, with a search for the band edges over many further k-points): 95 s on 16 vCPUs (Intel Xeon).", "Together these used 56 vCPU-minutes."]}}